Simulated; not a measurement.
{"formula": "Hf3NbFe4", "space_group": "P4/mmm", "property": "plasma frequency and Fermi velocity", "method": {"name": "r²SCAN", "program": "The DFT code and BoltzTraP2 26.3.1", "known_error": "In our tests on 28 metals, its plasma frequencies missed the measured ones by 13% in the median and were mostly too high, most of all in the magnets Fe and FeSn, at 1.7 and 2.6 times the measured."}, "notes": ["BoltzTraP2 interpolated the bands from 1043 irreducible k-points. The sums over the Fermi surface are at 300 K, without spin–orbit coupling, averaged over magnetic domains. The plasma frequency is Drude's, unscreened. All electrons are taken to have one mean free path λ, which isn't calculated. Correlations that make electrons heavier are left out.", "These are the figures of the magnetic order that is given, and can change much with that order.", "The remaining notes are on the crystal's structure and ground state.", "r²SCAN puts the magnetic metals Cr, Fe and Co too low in energy beside many of their compounds, so one that has been made can seem unstable, most of all where that element is among its competing phases.", "r²SCAN can give a metal moments that are too large, or that the real one lacks, and can choose the wrong order."], "caution": "The crystal's structure or ground state is in some doubt; see the notes after the results.", "values": {"plasma_frequency_eV": 3.29, "rms_fermi_velocity_1e5_m_per_s": 3.55, "resistivity_times_mean_free_path_1e-16_ohm_m2": 17.6, "lowest_plasma_frequency_eV": 3.23, "highest_plasma_frequency_eV": 3.31, "resistivity_times_mean_free_path_along_best_axis_1e-16_ohm_m2": 17.3, "resistivity_times_mean_free_path_along_worst_axis_1e-16_ohm_m2": 18.4}, "structure": {"cell": {"a": 3.11, "c": 12.601}, "sites": [["Hf", "1a", 0, 0, 0], ["Hf", "2g", 0, 0, 0.2505], ["Nb", "1b", 0, 0, 0.5], ["Fe", "2h", 0.5, 0.5, 0.1265], ["Fe", "2h", 0.5, 0.5, 0.3825]], "relaxed_in": "r²SCAN", "starting_structure": "a calculated one from the Alexandria database"}, "ground_state": {"method": "r²SCAN", "program": "dft", "energy_above_hull_meV_per_atom": 107, "magnetic_order": "antiferromagnetic"}, "notes_on_the_results": {"notes": ["The plasma frequency is 3.31 eV in the ab plane and 3.23 along c, with a root mean square of 3.29. On their own k-mesh, these sums have 0.50 states per eV and atom at the Fermi level.", "The resistivity times λ is 17.3 × 10⁻¹⁶ Ω m² in the ab plane and 18.4 along c, with a harmonic mean of 17.6.", "The remaining notes are on the crystal's structure and ground state.", "In its magnetic order, a distortion strains the crystal by up to 0.9%, which is averaged out in the structure that is given."]}, "run_times": {"this_property": ["r²SCAN single point with band energies, 10 runs (16 atoms, 384 k-points, spin-polarised): from 81 s (bands at 70 k-points) to 3.1 min (bands at 320 k-points) on 16 vCPUs (AMD EPYC), summing to 22 min.", "BoltzTraP2, band interpolation and Boltzmann transport, 4 runs (16 atoms): from 7 s (24 bands, 396 irreducible k-points) to 11 s (24 bands, 1,043 irreducible k-points) on 4 vCPUs (AMD EPYC), summing to 34 s.", "Together these used 6.0 vCPU-hours."]}}